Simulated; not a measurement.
{"title": "Diffusion of Au through TiAl₃, by Al vacancies", "series": ["Au in intermetallic compounds, on a host atom's site", "Guests in TiAl₃, on the Al site"], "method": "Plane-wave PAW DFT in our DFT code, in a neutral periodic cell of the ideal crystal, of fixed size, at 0 K, with no zero-point energy or spin–orbit coupling. The learned potential PET-MAD-S 1.6 proposed starting structures, and gives none of the values. r²SCAN relaxed them with quicker settings: a 2×2×2 k-mesh, a smearing of 0.2 eV, coarser grids, larger cores for a host's late metals, and plane waves that fade out around 390 eV. r²SCAN's energies are single points at those structures, on a 6×6×5 mesh (interpolated from a coarser one) with that cutoff at 450 eV and a search for lower electronic and magnetic states, and are extrapolated from a smearing of 0.1 eV to none. PBEsol, RPBE and optB86b-vdW gave single points on the coarse mesh, with spin only where r²SCAN has moments and with those structures stretched to each one's own lattice, and take r²SCAN's correction for the mesh.", "search": "The potential found 19 forms and tried 73 paths between them. r²SCAN then made 15 relaxations, screened the saddles that could matter by single points, and made 7 climbing-image elastic bands, from bent starts. No saddle's vibrations were calculated. The search allows one vacancy, within 5.2 Å of the guest, and at most one host atom on a wrong site, so it leaves out clusters of vacancies. This is diffusion through the perfect lattice, while in a real film grain boundaries are often much faster.", "definitions": "The migration barrier is the highest saddle of the lowest path found on which the guest can travel without end, over the defect's lowest form. The pair has to travel as a whole, so the vacancy must also get round the guest, or leave it and come back. A binding energy is positive where the two attract. The activation energies are the highest saddle over the lone guest on its site, with and without the cost of making the vacancy, and hold at low temperature while few guests are paired. But where a vacancy costs less than the binding energy, most guests on these sites are paired in equilibrium, so the one with equilibrium vacancies counts from the pair, and equals the migration barrier. Clusters aren't allowed for. A guest that prefers another sort of site has to pay that difference too. A removed host atom goes to a reservoir at either of two limits. Each is where the host meets that pure element (hexagonal close-packed Ti; face-centred cubic Al) or, if that comes first, where the other element's vacancies cost nothing. Each method has its own limits, which are named as in r²SCAN. These are outer bounds, which ignore antisites, the host's other compounds and any that the guest would form. A relaxation volume is by how much the defect would swell the crystal at a fixed shape (which the bulk modulus also assumes), and directions are on the conventional cell's three axes.", "known_errors": "Against measurements, the main method's activation energies with equilibrium vacancies, taken at a pure element's chemical potential or midway between the two and not at these records' narrower limits, were 51% off on average (2.25 eV, and at worst 101% too high, for Mo in MoSi₂) for 10 cases in TiC, ZrC, NbC, NiAl, MoSi₂, TiSi₂, CoSi₂ and TiN, and 9 were too high. That misses our mark for the values. The other functionals erred alike. The cell's size and the search's limits explain a part. The rest, which wasn't tested, is probably that real samples are off stoichiometry, and diffuse by clusters of defects or along boundaries. So diffusion in a real film may be many decades faster. The barrier wasn't checked apart from the other terms. In tests, a final mesh 1.6 times as dense moved 9 barriers by 0.01 eV on average (0.4% of their size, and 0.03 eV at most), and 21 vacancies' formation energies by 0.03 eV on average (1.4% of their size, and 0.13 eV at most). Cells of twice the size moved 14 barriers by 0.09 eV on average (3.0% of their size, and 0.39 eV at most), and 12 vacancies' formation energies by 0.07 eV on average (2.3% of their size, and 0.29 eV at most). VASP in our DFT code's place moved 7 barriers by 0.01 eV on average (0.3% of their size, and 0.02 eV at most), and 4 vacancies' formation energies by 0.01 eV on average (0.3% of their size, and 0.02 eV at most). The search can miss a lower path or form. Of 53 routes that a test searched again, twice as hard and with other potentials, 4 ended with a saddle or a resting form over 0.1 eV lower, and 2 with one that much higher, by up to 23% of the barrier. Binding energies are less sure in proportion. The denser mesh moved 7 of them by 0.03 eV on average (9% of their size, and 0.06 eV at most), and the larger cells moved 10 by 0.04 eV (10%, and 0.14 eV at most).", "doubts": ["Some of these results are doubtful; see the notes after them."], "host": {"name": "TiAl₃", "structure": "TiAl₃ type", "space_group": "I4/mmm (139)", "r²SCAN lattice constants, Å": [3.825, 3.825, 8.56], "r²SCAN bulk modulus, GPa": 115, "supercell": "108 sites, at least 11.48 Å from their images", "formation energy, eV per atom": {"r²SCAN": -0.43, "PBEsol": -0.4, "RPBE": -0.39, "optB86b-vdW": -0.4}, "r²SCAN mean Bader charges, e": {"Ti": 0.9, "Al": -0.3}, "r²SCAN chemical potentials, in eV from the pure elements'": {"Ti-rich": {"Ti": 0.0, "Al": -0.58}, "Al-rich": {"Ti": -1.74, "Al": 0.0}}}, "values": {"migration barrier, eV": {"r²SCAN": 1.46, "PBEsol": 1.38, "RPBE": 1.26, "optB86b-vdW": 1.31}, "vacancy's formation energy, eV": {"against pure Al": {"r²SCAN": 2.54, "PBEsol": 2.55, "RPBE": 2.28, "optB86b-vdW": 2.44}, "Ti-rich": {"r²SCAN": 1.97, "PBEsol": 2.02, "RPBE": 1.76, "optB86b-vdW": 1.9}, "Al-rich": {"r²SCAN": 2.54, "PBEsol": 2.55, "RPBE": 2.28, "optB86b-vdW": 2.44}}, "activation energy with equilibrium vacancies, eV": {"Ti-rich": {"r²SCAN": 3.01, "PBEsol": 3.0, "RPBE": 2.68, "optB86b-vdW": 2.79}, "Al-rich": {"r²SCAN": 3.59, "PBEsol": 3.53, "RPBE": 3.2, "optB86b-vdW": 3.32}}, "binding energy of the lowest pair, eV": {"r²SCAN": 0.42, "PBEsol": 0.4, "RPBE": 0.34, "optB86b-vdW": 0.42}, "activation energy at a fixed concentration of vacancies, eV": {"r²SCAN": 1.05, "PBEsol": 0.98, "RPBE": 0.92, "optB86b-vdW": 0.89}, "the path's highest hop that moves the guest": {"in which": "the guest moves 2.67 Å", "its top over the lowest pair, eV": {"r²SCAN": 1.46, "PBEsol": 1.38, "RPBE": 1.26, "optB86b-vdW": 1.31}}, "directions": "That barrier is for travel within the (0 0 1) plane or any equivalent. A vacancy that goes further than 5.2 Å from the guest wasn't tried, and might open more directions at that barrier.", "migration barrier in all three dimensions (an upper bound), eV": {"r²SCAN": 2.08, "PBEsol": 2.0, "RPBE": 1.78, "optB86b-vdW": 1.88}, "agreement": "r²SCAN, PBEsol, RPBE and optB86b-vdW put the migration barrier from 1.26 to 1.46 eV, a spread of 14% of r²SCAN's value."}, "rates": {"about": "Each is log₁₀ of a rate in s⁻¹, as ν exp(−E/kT) with that functional's energy. ν is 1.8 THz, the frequency in a sine-shaped well of the limiting hop's r²SCAN height, length and mass. That leaves out the entropy and the number of equivalent hops, which can add two or more decades, and an error of 0.1 eV is 0.75 decades at 400 °C.", "one pair's passages over the highest saddle": {"100 °C": {"r²SCAN": -7.5, "PBEsol": -6.4, "RPBE": -4.7, "optB86b-vdW": -5.4}, "400 °C": {"r²SCAN": 1.3, "PBEsol": 1.9, "RPBE": 2.9, "optB86b-vdW": 2.5}, "800 °C": {"r²SCAN": 5.4, "PBEsol": 5.8, "RPBE": 6.4, "optB86b-vdW": 6.1}}}, "the lowest form, in r²SCAN": {"form": "The guest is on a site of Al, 0.05 Å from its centre. Empty or shared site: Ti (2.8 Å from the guest). An atom of Ti (2.8 Å from the guest) stands on a site of Al.", "guest's nearest atoms' distances, Å": {"Al": [2.68, 2.69, 2.7, 2.7, 2.71, 2.81, 2.87], "Ti": [2.81, 2.91, 2.94, 2.95]}, "guest's Bader charge, e": -2.59, "guest's Bader volume, Å³": 29.3, "guest's moment, μB": 0.01, "relaxation volume, Å³": -1.1, "atoms around the guest (x y z from it, Å)": "Al -1.87 1.92 -0.06; Al 1.93 1.87 0.02; Al -0.10 -1.74 2.06; Al -1.86 -1.95 -0.08; Al 1.92 -1.91 -0.02; Ti -0.09 1.77 2.18; Al -1.85 -0.02 -2.12; Al 1.92 -0.02 -2.13; Ti 0.04 1.93 -2.18; Ti 2.02 -0.04 2.14; Ti 0.04 -1.97 -2.20"}, "the highest saddle, in r²SCAN": {"on a hop in which": "the guest moves 2.67 Å", "guest's nearest atoms' distances, Å": {"Al": [2.6, 2.61, 2.92, 2.92, 2.96, 2.96], "Ti": [2.68, 2.69]}, "guest's Bader charge, e": -1.85, "guest's Bader volume, Å³": 28.8, "guest's moment, μB": 0.0, "relaxation volume, Å³": -0.1, "atoms around the guest (x y z from it, Å)": "Al 0.93 -0.93 -2.24; Al -0.95 0.95 2.24; Ti 1.00 -1.00 2.27; Ti -1.03 1.03 -2.26; Al 2.78 -0.89 0.02; Al 0.89 -2.78 0.02; Al -0.92 2.81 -0.01; Al -2.81 0.92 -0.01"}, "path": {"about": "Energies here are r²SCAN's with the quicker settings, over form A, which is the lowest with the final ones. These hops can be repeated without end, and each round advances the guest by 1.91 Å along [1 0 0] on average.", "forms": {"A": {"energy, eV": 0.0, "form": "The guest is on a site of Al, 0.05 Å from its centre. Empty or shared site: Ti (2.8 Å from the guest). An atom of Ti (2.8 Å from the guest) stands on a site of Al."}, "B": {"energy, eV": 0.51, "form": "The guest is on a site of Al, 0.02 Å from its centre. Empty site: Al (2.7 Å from the guest)."}, "C": {"energy, eV": 0.65, "form": "The guest is on a site of Al, 0.06 Å from its centre. Empty site: Al (3.8 Å from the guest)."}}, "hops": [{"from": "B", "to": "C", "in which": "an atom of Al moves 2.72 Å", "top, eV": 1.31}, {"from": "C", "to": "B", "in which": "an atom of Al moves 2.72 Å", "top, eV": 1.31}, {"from": "B", "to": "B", "in which": "the guest moves 2.67 Å", "top, eV": 1.46}]}, "notes_on_the_results": {"doubts": ["The host's atoms are arranged otherwise in the lowest pair than round the lone vacancy. The other methods take r²SCAN's choice for each, which may itself make their binding energies differ."]}, "run_times": ["r²SCAN relaxation of the perfect supercell, in our DFT code (108 atoms): 36 s on 16 vCPUs (AMD EPYC).", "r²SCAN single points at the full cutoff, on the fine mesh with a search for lower electronic states, and on the coarse mesh, in our DFT code, 11 runs (107 to 108 atoms): 538 to 1,226 s each on 16 vCPUs (AMD EPYC, Intel Xeon).", "single points in PBEsol, RPBE, optB86b-vdW, in our DFT code, 4 runs (107 to 108 atoms): 66 to 2,174 s each on 8 vCPUs (AMD EPYC, Intel Xeon).", "relaxations of a reference crystal or molecule in each functional, in our DFT code, 8 runs (2 to 4 atoms): 5 to 48 s each on 8 vCPUs (AMD EPYC).", "a search for forms and paths with the learned potential PET-MAD-S 1.6, which only proposes structures (107 atoms): 969 s on 8 vCPUs (AMD EPYC).", "a stretch of the search for the lowest path, which is many r²SCAN relaxations and elastic bands, in our DFT code (107 atoms): 1,737 s on 16 vCPUs (AMD EPYC).", "a search for single sites' forms with the learned potential PET-MAD-S 1.6, which only proposes structures, 2 runs (107 to 108 atoms): 208 to 367 s each on 4 vCPUs (AMD EPYC, Intel Xeon).", "r²SCAN relaxations of one site, in our DFT code, 2 runs (107 to 108 atoms): 119 to 139 s each on 8 vCPUs (AMD EPYC)."]}